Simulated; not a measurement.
{"material": "amorphous Hf₇₃Sr₂₂Al₅ oxide", "family": "amorphous high-κ oxides", "design": {"base": "Hf", "second": "Sr", "second_percent": 22, "third": "Al", "third_percent": 5, "fourth": null, "fourth_percent": 0, "nitrogen": 0}, "nominal_atomic_percent": {"Al": 1.81, "Hf": 26.5, "O": 63.7, "Sr": 7.99}, "method": "One cell of this glass, which learned potentials quenched from the melt and DFT then relaxed. One cell's values scatter about the glass's. Springs kept the hot anions from pairing. So fast a quench leaves more disorder than a real glass has, and the composition may really crystallise or unmix. VASP then calculated the cells in r²SCAN+rVV10 at one k-point, without spin. A cell counts as relaxed if no force is over 0.15 eV/Å. A learned potential proposes how the ions follow a strain or a field, and directions in which it slides are pinned. That can leave one cell's modulus a fifth too high. The moduli are Voigt's averages, an upper bound. Neighbours are counted within 1.32 times the cation's usual distance to its three nearest anions, and their means are over the cations. The mean bond length averages each kind of bond's median. The formation energy is from the elements' crystals and molecules, whose runs had their own cutoff and k-meshes, with no correction. The electrons' responses are plain r²SCAN's. The spectrum is of independent electrons on a finer mesh, with the empty bands raised by HSE06's shift. Tauc's line is fitted where α is 30,000 to 200,000 per cm, and no gap is given where it ends well below the cells' lowest transitions. The index is at 633 nm, from ε∞ in a finite field, with that spectrum's dispersion.", "check_against_measurements": {"summary": "Against measurements on dense films and bulk glasses of oxides and oxynitrides, this method's mean error, and its root-mean-square error in a change, were: density 1% low and 5% (45 cases); Young's modulus 18% low and 21% (29 cases); index 1% high and 3% (34 cases); dielectric constant κ 3% low and 37% (76 cases); Tauc gap 13% low and 23% (31 cases, and 1 with no value). Over amorphous materials of all sorts, they were 1% high and 2% for 50 bond lengths, and 1% high and 13% for 53 coordination numbers. No formation energy or thermal conductivity was compared.", "properties": {"density": {"bar": "met", "least_change_taken_as_resolved": "12%"}, "Young's modulus": {"bar": "missed, with an error in a change of 21% (23% among films), against a bar of 11% and 64% for predicting no change", "least_change_taken_as_resolved": "26%"}, "refractive index": {"bar": "missed, with an error in a change of 4.1% among films, against a bar of 3.5% and 19% for predicting no change", "least_change_taken_as_resolved": "7%"}, "dielectric constant κ": {"bar": "missed, with an error in a change of 37% (45% among films), against a bar of 15% and 90% for predicting no change", "least_change_taken_as_resolved": "57%"}, "Tauc gap": {"bar": "missed, with an error in a change of 23%, against a bar of 9% and 39% for predicting no change", "least_change_taken_as_resolved": "26%"}, "mean bond length": {"bar": "missed, with an error in a change of 2.7% among films, against a bar of 2% and 22% for predicting no change", "least_change_taken_as_resolved": "4%"}, "mean coordination number": {"bar": "missed, with an error in a change of 13% (15% among films), against a bar of 10% and 69% for predicting no change", "least_change_taken_as_resolved": "17%"}}}, "atoms_in_the_cell": {"Al": 2, "Hf": 27, "O": 65, "Sr": 8}, "density_g_per_cm3": 8.14, "mean_coordination": 6.378, "mean_bond_length_angstrom": 2.211, "formation_energy_ev_per_atom": -3.654, "static_dielectric_constant": 19.965, "refractive_index": 2.001, "tauc_gap_ev": 5.567, "electronic_dielectric_constant": 3.892, "hse06_gap_between_levels_at_gamma_ev": 5.052, "failures": ["It gave no elastic constants. They came out unstable, which this method's noise can cause."], "structure_from_the_learned_potential": {"cubic_cell_side_angstrom": 11.07, "positions_angstrom": {"Al": [[7.825, 10.644, 4.507], [0.14, 5.484, 11.045]], "Hf": [[8.957, 5.419, 2.048], [7.682, 6.422, 5.087], [4.697, 3.154, 1.924], [2.67, 5.846, 2.048], [1.949, 7.922, 10.402], [8.36, 2.17, 1.965], [3.265, 1.209, 10.928], [4.302, 7.823, 7.8], [9.984, 2.721, 9.667], [8.184, 9.407, 1.935], [9.153, 10.114, 9.894], [8.926, 0.771, 7.08], [3.047, 9.352, 2.18], [0.795, 0.191, 8.53], [6.588, 2.795, 5.139], [4.692, 5.294, 10.385], [5.443, 9.551, 10.417], [6.046, 6.629, 1.844], [5.475, 4.969, 7.289], [4.875, 8.126, 4.517], [5.571, 0.194, 2.764], [2.204, 6.31, 5.835], [7.463, 8.506, 7.392], [10.824, 0.381, 3.9], [2.528, 10.102, 5.636], [0.723, 3.021, 1.973], [0.488, 10.81, 0.749]], "O": [[2.189, 1.5, 9.241], [4.604, 5.168, 1.483], [1.124, 10.235, 2.636], [6.555, 9.448, 3.451], [5.883, 9.36, 8.429], [2.333, 7.452, 7.588], [6.323, 1.995, 1.45], [1.821, 7.826, 1.375], [7.121, 4.736, 5.969], [6.659, 8.08, 5.569], [0.609, 9.495, 9.95], [7.712, 0.284, 2.55], [7.135, 4.897, 1.607], [6.309, 0.747, 4.648], [10.244, 1.056, 1.975], [9.523, 4.211, 8.516], [4.939, 9.831, 1.309], [9.851, 3.645, 2.106], [0.341, 3.754, 10.624], [4.189, 7.57, 2.477], [10.587, 0.684, 10.217], [3.211, 0.815, 5.749], [5.046, 3.101, 3.83], [8.56, 2.652, 11.025], [6.17, 4.439, 9.152], [3.95, 5.585, 8.529], [1.689, 4.497, 6.546], [3.951, 1.221, 1.877], [1.986, 10.092, 7.562], [8.744, 7.006, 6.726], [6.039, 6.448, 3.847], [10.098, 10.303, 7.937], [4.849, 0.325, 9.964], [4.388, 6.512, 6.056], [1.458, 1.563, 0.818], [8.679, 8.381, 9.045], [2.813, 5.944, 10.897], [0.726, 2.186, 3.826], [0.31, 6.759, 5.718], [9.272, 6.085, 3.936], [9.201, 0.847, 5.004], [5.812, 6.916, 10.88], [8.156, 0.569, 9.011], [9.293, 9.69, 3.654], [4.354, 9.196, 6.291], [7.925, 7.431, 1.919], [0.56, 10.224, 5.221], [0.709, 5.312, 1.672], [2.609, 8.227, 4.519], [9.569, 5.944, 0.271], [2.655, 3.669, 2.165], [2.523, 10.287, 0.377], [10.656, 1.794, 7.781], [0.587, 6.604, 9.762], [9.841, 9.629, 0.787], [6.224, 6.889, 7.919], [7.374, 2.009, 6.874], [7.789, 10.244, 6.321], [7.369, 9.838, 0.001], [3.805, 8.401, 9.758], [4.059, 10.131, 3.765], [7.913, 3.071, 3.709], [4.926, 3.228, 6.558], [2.482, 5.571, 3.972], [4.188, 3.138, 10.775]], "Sr": [[8.107, 5.976, 9.459], [2.853, 3.006, 4.934], [5.224, 0.407, 7.042], [10.286, 4.572, 6.194], [6.523, 2.161, 9.903], [0.103, 8.027, 3.749], [10.967, 8.027, 7.699], [2.069, 4.012, 8.827]]}}, "structure_relaxed_by_dft": {"cubic_cell_side_angstrom": 11.05, "positions_angstrom": {"Al": [[7.819, 10.632, 4.497], [0.122, 5.46, 11.021]], "Hf": [[8.917, 5.411, 2.035], [7.669, 6.405, 5.079], [4.697, 3.165, 1.916], [2.661, 5.848, 2.032], [1.933, 7.891, 10.365], [8.343, 2.17, 1.966], [3.275, 1.195, 10.91], [4.281, 7.816, 7.795], [9.967, 2.686, 9.646], [8.172, 9.392, 1.933], [9.16, 10.082, 9.886], [8.923, 0.757, 7.065], [3.036, 9.341, 2.178], [0.81, 0.173, 8.506], [6.57, 2.786, 5.147], [4.688, 5.293, 10.371], [5.453, 9.482, 10.414], [6.026, 6.636, 1.844], [5.447, 4.964, 7.273], [4.883, 8.124, 4.504], [5.551, 0.212, 2.762], [2.202, 6.307, 5.814], [7.445, 8.489, 7.379], [10.816, 0.394, 3.896], [2.534, 10.086, 5.622], [0.718, 3.03, 1.945], [0.493, 10.8, 0.759]], "O": [[2.187, 1.493, 9.238], [4.596, 5.18, 1.473], [1.12, 10.222, 2.65], [6.525, 9.415, 3.441], [5.872, 9.337, 8.415], [2.311, 7.435, 7.586], [6.31, 1.981, 1.455], [1.805, 7.817, 1.363], [7.089, 4.719, 5.963], [6.655, 8.065, 5.562], [0.599, 9.477, 9.929], [7.69, 0.275, 2.55], [7.091, 4.882, 1.576], [6.303, 0.74, 4.652], [10.221, 1.057, 1.971], [9.544, 4.193, 8.491], [4.934, 9.828, 1.308], [9.825, 3.644, 2.096], [0.334, 3.718, 10.639], [4.174, 7.563, 2.465], [10.588, 0.683, 10.196], [3.209, 0.83, 5.733], [5.04, 3.092, 3.826], [8.543, 2.644, 11.006], [6.152, 4.448, 9.148], [3.931, 5.591, 8.524], [1.69, 4.493, 6.527], [3.939, 1.232, 1.88], [2.056, 10.078, 7.567], [8.722, 6.967, 6.725], [6.023, 6.434, 3.841], [10.092, 10.274, 7.919], [4.852, 0.298, 9.958], [4.374, 6.492, 6.053], [1.47, 1.557, 0.828], [8.664, 8.362, 9.026], [2.794, 5.932, 10.876], [0.719, 2.202, 3.815], [0.301, 6.746, 5.689], [9.254, 6.072, 3.925], [9.179, 0.864, 4.986], [5.775, 6.982, 10.864], [8.178, 0.581, 9.008], [9.28, 9.678, 3.656], [4.355, 9.178, 6.272], [7.915, 7.412, 1.926], [0.559, 10.231, 5.245], [0.693, 5.32, 1.666], [2.6, 8.213, 4.514], [9.532, 5.921, 0.255], [2.654, 3.676, 2.142], [2.515, 10.276, 0.381], [10.657, 1.778, 7.749], [0.569, 6.568, 9.73], [9.834, 9.614, 0.8], [6.202, 6.875, 7.896], [7.36, 1.996, 6.886], [7.795, 10.217, 6.306], [7.374, 9.812, 0.008], [3.784, 8.392, 9.746], [4.038, 10.119, 3.762], [7.887, 3.081, 3.701], [4.91, 3.208, 6.556], [2.484, 5.564, 3.957], [4.195, 3.142, 10.763]], "Sr": [[8.113, 5.953, 9.402], [2.842, 3.006, 4.905], [5.193, 0.414, 7.059], [10.283, 4.536, 6.148], [6.511, 2.152, 9.868], [0.092, 8.001, 3.72], [10.924, 7.985, 7.673], [2.056, 4.002, 8.801]]}}, "run_times": ["melt and quench on the learned potential PET-MAD-S 1.6 (with VASP's single points, to correct its pressure), 6 runs (99 to 102 atoms): 6,106 to 14,459 s each on 4 vCPUs (AMD EPYC).", "r²SCAN+rVV10 relaxation in VASP, 6 runs (99 to 102 atoms): 452 to 4,365 s each on 16 vCPUs (AMD EPYC, Intel Xeon).", "r²SCAN response to a field in VASP, 4 runs (99 to 102 atoms): 1,692 to 2,091 s each on 16 vCPUs (AMD EPYC).", "r²SCAN+rVV10 force constants in VASP, 4 runs (99 to 102 atoms): 936 to 2,109 s each on 16 vCPUs (AMD EPYC, Intel Xeon).", "r²SCAN+rVV10 elastic constants in VASP, 5 runs (99 to 102 atoms): 1,447 to 2,730 s each on 16 vCPUs (AMD EPYC).", "HSE06 levels in VASP, 4 runs (99 to 102 atoms): 351 to 471 s each on 16 vCPUs (AMD EPYC).", "r²SCAN optical spectrum in VASP, 4 runs (99 to 102 atoms): 690 to 876 s each on 16 vCPUs (AMD EPYC).", "r²SCAN+rVV10 elastic constants in VASP, with no result: 2,221 s on 16 vCPUs (AMD EPYC)."]}